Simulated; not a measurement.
{"formula": "Hg2CdSe2S", "space_group": "Cmc2_1", "property": "relaxed structure and formation energy", "method": {"name": "r²SCAN+rVV10", "program": "dft", "known_error": "On compounds with a large volume per atom in our tests, it missed measured formation enthalpies by 0.06 eV per atom and volumes by 1.7% on average. Its competing phases and elements may have used any of our builds. Put on one zero, their energies agreed within 0.13 meV per atom in nine of ten, but about one magnetic run in fifty ended in another state."}, "notes": ["A learned potential took the relaxation's first steps, and DFT finished it. No distortion of lower symmetry was looked for, except any that an order of spins or orbitals brings, so the crystal may be unstable against one.", "The hull is built from a list of measured and predicted phases of these elements, in the same method. Most of those were relaxed by a learned potential and then loosely by DFT, which in a few left the potential's cell as it was.", "Our list of phases has no other structure of this formula, so none was compared."], "caution": "Some of these results are doubtful; see the notes after them.", "values": {"formation_energy_eV_per_atom": -0.392, "energy_above_hull_meV_per_atom": 39, "cohesive_energy_eV_per_atom": 2.27, "band_gap_eV": 0.09, "gap_is_direct": true, "least_direct_gap_eV": 0.09, "density_g_per_cm3": 7.05, "volume_Å3_per_atom": 27.63, "magnetic_order": "none", "formation_energy_with_spin_orbit_eV_per_atom": -0.4, "band_gap_with_spin_orbit_eV": 0.0, "states_at_fermi_level_with_spin_orbit_per_eV_per_atom": 0.01, "dimensions_of_bonding": 3, "is_polar": true, "nearest_neighbours_Å": {"Cd–S": 2.53, "Hg–S": 2.56, "Cd–Se": 2.64}, "neighbours": {"Hg": "1 S at 2.56 Å and 3 Se (1 at 2.65, 1 at 2.66 and 1 at 2.67 Å) [HgSSe₃ tetrahedron]", "Cd": "2 S at 2.53 Å and 2 Se at 2.64 Å [CdS₂Se₂ tetrahedron, angles 105 to 113°]", "Se": "1 Cd at 2.64 Å and 3 Hg (1 at 2.65, 1 at 2.66 and 1 at 2.67 Å)", "S": "2 Cd at 2.53 Å and 2 Hg at 2.56 Å"}, "lowest_mixture_of_other_formulas": [{"formula": "HgSe", "space_group": "P3_221", "share_of_atoms": 0.667, "formation_energy_eV_per_atom": -0.254, "structure_is_from": "the Materials Project"}, {"formula": "CdS", "space_group": "P6_3mc", "share_of_atoms": 0.333, "formation_energy_eV_per_atom": -0.786, "structure_is_from": "the Materials Project"}], "energy_above_that_mixture_meV_per_atom": 39}, "structure": {"cell": {"a": 12.823, "b": 7.397, "c": 6.99}, "sites": [["Hg", "8b", 0.1622, 0.1732, 0], ["Cd", "4a", 0, 0.3433, 0.4815], ["Se", "8b", 0.1637, 0.1685, 0.618], ["S", "4a", 0, 0.3398, 0.1191]], "relaxed_in": "r²SCAN+rVV10", "before_relaxation": {"source": "a calculated one from the Alexandria database", "space_group": "Cmc2_1", "cell": {"a": 13.05, "b": 7.527, "c": 7.109}, "sites": [["Hg", "8b", 0.1616, 0.1717, 0], ["Cd", "4a", 0, 0.3439, 0.4823], ["Se", "8b", 0.1639, 0.1697, 0.618], ["S", "4a", 0, 0.3398, 0.12]]}}, "notes_on_the_results": {"notes": ["The values with spin–orbit coupling rest on a further run, with no atom moved. All the others leave it out. The states at the Fermi level that it has with the coupling are averaged over about 0.1 eV, and the mesh of k-points doesn't resolve so few.", "With a gap as narrow as this crystal's, r²SCAN+rVV10 can put the wrong valley lowest, as it does in Ge.", "Through its 3 Se and 1 S, Hg shares corners with 7 Hg (Hg–S/Se–Hg 108 to 109°) and 5 Cd. Through its 2 Se and 2 S, Cd shares corners with 10 Hg and 2 Cd (Cd–S–Cd 112°).", "The formation energy is relative to solid Hg, hcp Cd, trigonal Se and orthorhombic S₈.", "The HgSe in the mixture lies 24 meV per atom below its usual form, which is in space group F-43m (COD 9000047).", "No lower state came from starting with parallel spins.", "The band gap is direct, at Γ.", "With spin–orbit coupling any gap is at most 0.05 eV.", "In r²SCAN+rVV10, a gap as narrow as this crystal's is often half the real one, or less."]}, "run_times": {"relaxation_and_ground_state": ["The learned potential PET-MAD, first guess at the structure, which DFT may not use (12 atoms): 12 s on 4 vCPUs (AMD EPYC).", "r²SCAN+rVV10 single point, 3 runs (12 atoms): from 17 s (5×5×5 k-mesh, light settings) to 27 s (96 k-points) on 4 vCPUs (AMD EPYC), summing to 64 s.", "r²SCAN+rVV10 single point, 3 runs (12 atoms): from 15 s (5×5×5 k-mesh, spin-polarised, light settings) to 23 s (256 k-points) on 16 vCPUs (AMD EPYC), summing to 55 s.", "r²SCAN+rVV10 relaxation (12 atoms, 120 k-points, 7 steps): 24 s on 16 vCPUs (AMD EPYC).", "r²SCAN+rVV10 single point with band energies (12 atoms, 144 k-points, bands at 136 k-points): 32 s on 16 vCPUs (AMD EPYC).", "r²SCAN+rVV10 single point with band energies, 2 runs (12 atoms, 144 k-points, bands at 4 k-points): 27 to 35 s each on 4 vCPUs (AMD EPYC).", "r²SCAN+rVV10+SOC single point with band energies (12 atoms, 96 k-points, bands at 9 k-points): 35 s on 16 vCPUs (AMD EPYC).", "r²SCAN+rVV10+SOC single point with density of states (12 atoms, 64 k-points, 512-point k-mesh for the density of states): 2.9 min on 16 vCPUs (AMD EPYC 9R45).", "Together these used 95 vCPU-minutes."]}}